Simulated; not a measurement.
{"step": "SiH2OC(CH3)(CHC(CH3)(O))* → acac* + SiH2*", "abbreviations": {"acac": "acetylacetonate, C5H7O2"}, "face": "IrSi(011)", "about": "Part of a network of reactions for the thermal atomic layer deposition of IrSi on itself. The slab was cut from the crystal at rev-vdW-DF2's lattice (a = 5.556, b = 3.295, c = 6.265 Å), and is 7.4 Å thick, with its lowest 50% of atoms held and Si outermost. In rev-vdW-DF2 it had the lowest surface energy, by only 1 to 3%, of 38 endings of 9 low-index faces that aren't polar, each in its smallest cell, at chemical potentials midway between those of the film's equilibria with its two neighbouring solids. In rev-vdW-DF2's tests of this slab with Cl, CO and an adatom, a finer k-mesh than the energies' moved an energy of adsorption by up to 0.03 eV (1.6%), and more held layers by 0.07 eV (4.1%), where the percentages are of those energies' mean size.", "method": "Plane-wave PAW DFT in our DFT code. rev-vdW-DF2 made the structures and vibrations, from starts that learned potentials proposed, and r²SCAN+rVV10, optB88-vdW and RPBE are single points on those structures. optB88-vdW is close kin to rev-vdW-DF2, so their agreement shows little, and RPBE has no dispersion, so it binds large fragments too weakly. A star marks what is adsorbed. Each fragment is alone in its cell on a clean face, where a film that grows is crowded and rough. Energies are electronic, with no zero-point energy unless they say so. The slab is Ir48Si48, with its lowest 48 atoms held, in a cell of 1.57 nm² by 25 Å, with a dipole correction. Its k-mesh is 2×2 shifted for structures and 2×2 shifted for energies, which are extrapolated from a Gaussian smearing of 0.2 eV. Each energy had a search for lower electronic states. rev-vdW-DF2's also tested for a magnet, and the other methods have spin only where it found one. Wavenumbers are with the slab held still, so by the reduced mass the stretch of a bond to one of its atoms is too low, by up to about half where that atom is much the lighter. Reactants and products are each at their lowest found, and apart, from runs that aren't among those timed here. Atoms count as bonded within 1.22 times the sum of their covalent radii plus 0.1 Å, and hollows of different stacking aren't told apart.", "search": "The learned potential PET-MAD began 18 scans and 40 guesses with the bonds half made, and refined the lowest, which it also tried at 24 other places. Another learned potential climbed from 32 copies of the lowest tops. DFT tried 2 of the lowest paths, and a lower one may exist. Moves between sites and conformers are taken to be faster than the step. One calculator jumped between all these structures, which is the likely cause of any warning on its trajectory's energy.", "known_errors": ["Against 15 barriers of small molecules on Ru, Rh, Ir and NiAl, derived from measurements (three are those of functionals that match molecular beams, one of them RPBE), the mean absolute error was 0.41 eV (46% of the mean size) in rev-vdW-DF2, 0.50 (55%) in r²SCAN+rVV10, 0.35 (39%) in optB88-vdW and 0.16 (18%) in RPBE. On average rev-vdW-DF2 put the 7 from the gas 0.56 eV (77%) too low, the 5 splittings on the surface 0.29 eV (31%) too low and the 3 recombinations 0.28 eV (22%) too high. In rev-vdW-DF2, 29 differences between them of over 0.2 eV (0.87 on average) were 58% off, and 86% had the right sign. So rev-vdW-DF2 missed our pass mark (0.2 eV and 25%, with differences under 50% off and 85% right in sign). RPBE met it. Trends between faces are barely tested. No measured case had a halogen, a precursor or a large ligand, or was on Mo or a silicide.", "A random 162 steps were searched again on PET-MAD alone, about three times as hard and from another seed. In rev-vdW-DF2 its top was over 0.1 eV lower (about 14% of a typical barrier) in 24, and that much higher in 11. Only 10 of the lower ones were converged saddles that lead to the products, and those were at most 0.5 eV lower.", "As a test of the program alone, VASP made r²SCAN+rVV10 single points on the same structures for 1099 steps of smaller fragments without spin. Its barriers differed from our DFT code's by a mean 0.004 eV (0.6% of their mean size), and by at most 0.03."], "outcome": "The top is a saddle that was converged on DFT's forces, with a negative curvature along its mode. DFT relaxations from its two sides gave the structures before and after it. Those could stop at 0.05 eV/Å, so either may be a shelf and no true minimum. The saddle's mode hardly changes the reacting O–Si distance, so it's mainly another motion, such as a turn, a slide or an approach to the slab.", "top_above_the_reactants_eV": {"rev-vdW-DF2": 1.22, "r²SCAN+rVV10": 1.31, "optB88-vdW": 1.16, "RPBE": 1.03, "range": "0.28 eV, 24% of their mean size (0.15 eV without RPBE)"}, "reaction_energy_eV": {"rev-vdW-DF2": 0.53, "r²SCAN+rVV10": 0.47, "optB88-vdW": 0.67, "RPBE": 0.72, "range": "0.25 eV, 42% of their mean size (0.20 eV without RPBE)", "signs": "agree"}, "rates": {"about": "By transition-state theory, at kT/h over the highest in free energy of the top and the two sides, with no tunnelling, diffusion or count of equivalent paths. Where two fragments meet, a constant is per site, and is to be multiplied by both coverages. The adsorbate's atoms vibrate harmonically on a rigid slab, with imaginary modes and those under 50 cm⁻¹ raised to that, which understates the entropy of what is loosely bound.", "°C": [200, 300, 400], "forward": {"rev-vdW-DF2_zero_point_change_to_the_top_eV": -0.06, "rev-vdW-DF2_prefactor_over_the_top_at_300_°C_per_s": "1.3e+14", "log10_rate_constant_per_s": {"rev-vdW-DF2": [1.7, 4.0, 5.6], "r²SCAN+rVV10": [0.7, 3.1, 4.8], "optB88-vdW": [2.3, 4.5, 6.0], "RPBE": [3.7, 5.6, 7.0], "range": [3.0, 2.5, 2.2], "range_without_RPBE": [1.6, 1.4, 1.2]}}, "backward": {"rev-vdW-DF2_zero_point_change_to_the_top_eV": -0.05, "rev-vdW-DF2_prefactor_over_the_top_at_300_°C_per_s": "2.3e+14", "log10_rate_constant_per_s": {"rev-vdW-DF2": [7.4, 8.7, 9.6], "r²SCAN+rVV10": [5.8, 7.4, 8.5], "optB88-vdW": [9.5, 10.5, 11.1], "RPBE": [11.5, 12.1, 12.5], "range": [5.7, 4.7, 4.0], "range_without_RPBE": [3.7, 3.1, 2.6]}}}, "in_rev-vdW-DF2": {"apart": {"SiH2OC(CH3)(CHC(CH3)(O))*": "O to 1 Si; C to 1 Si; Si to 2 Ir; H to 1 Ir", "acac*": "C to 1 Ir (×3); O to 1 Si (×2)", "SiH2*": "Si to 2 Ir"}, "along_the_path": {"before": {"eV_against_the_top_on_the_structures_mesh": -0.27, "parting_O14–Si15_Å": 1.74, "bonded": "O to 1 Si; Si to 2 Ir; H to 1 Ir"}, "top": {"eV_against_the_top_on_the_structures_mesh": 0.0, "parting_O14–Si15_Å": 1.89, "bonded": "O to 1 Si (×2); Si to 2 Ir and 1 Si"}, "after": {"eV_against_the_top_on_the_structures_mesh": -0.64, "parting_O14–Si15_Å": 3.2, "bonded": "O to 1 Si (×2); Si to 2 Ir"}}, "at_the_top": {"bonds_to_the_slab_Å": {"O6–Si(s)": [1.75], "O14–Si(s)": [1.96], "Si15–Ir(s)": [2.32, 2.66], "Si15–Si(s)": [2.86]}, "own_bonds_Å": {"C1–C5": 1.49, "C5–O6": 1.32, "C5–C7": 1.41, "C7–C9": 1.38, "C9–C10": 1.48, "C9–O14": 1.37, "O14–Si15": 1.89, "Si15–H16": 1.49, "Si15–H17": 1.52}, "bader_charge_e": -0.25, "bader_charges_e": {"C1": 0.01, "C5": 0.66, "O6": -1.35, "C7": 0.0, "C9": 0.51, "C10": 0.03, "O14": -1.41, "Si15": 2.28}, "work_function_eV": {"clean": 4.95, "with_it": 4.07}, "d_band_centre_of_the_bonded_atoms_when_clean_eV": -2.11, "moment_of_the_cell_μB": 0.46, "largest_move_of_a_slab_atom_Å": 0.13, "wavenumbers_cm-1": "17i 48 76 95 98 129 143 157 171 191 221 248 290 326 367 396 442 483 484 586 599 615 703 821 869 898 914 980 987 999 1012 1128 1227 1298 1322 1339 1352 1400 1403 1419 1437 1528 1951 2167 2857 2894 2958 2964 3045 3047 3086", "structure_Å": "C1 0.00 0.00 2.90; H2 -0.77 -0.08 3.67; H3 -0.47 0.34 1.96; H4 0.73 0.78 3.17; C5 0.68 -1.29 2.65; O6 1.73 -1.26 1.84; C7 0.26 -2.49 3.26; H8 -0.47 -2.36 4.07; C9 0.55 -3.81 2.95; C10 -0.04 -4.97 3.65; H11 -0.66 -5.55 2.94; H12 -0.65 -4.68 4.51; H13 0.76 -5.66 3.99; O14 1.29 -4.16 1.85; Si15 3.08 -3.89 1.31; H16 3.65 -2.98 2.35; H17 3.54 -5.30 1.68; Si(s) 1.84 -1.06 0.11; Si(s) 0.57 -4.40 0.05; Ir(s) 2.53 -3.27 -0.86; Ir(s) 4.56 -5.18 -0.49"}}, "run_times": ["a search for a fragment's poses with the learned potential PET-MAD (113 atoms): 394 s on 16 vCPUs (AMD EPYC).", "a search for a step's saddles with the learned potential PET-MAD (113 atoms): 1,281 s on 16 vCPUs (AMD EPYC).", "rev-vdW-DF2 search for a saddle and its ends in our DFT code, with the learned potential PET-MAD choosing the steps, 2 runs (113 atoms): 417 to 612 s each on 16 vCPUs (AMD EPYC).", "rev-vdW-DF2 relaxation of a slab in our DFT code (96 atoms): 55 s on 16 vCPUs (AMD EPYC).", "rev-vdW-DF2 single point on a slab in our DFT code, with a search for lower electronic states, 3 runs (96 to 113 atoms): 29 to 407 s each on 16 vCPUs (AMD EPYC).", "r²SCAN+rVV10 single point on a slab in our DFT code, with a search for lower electronic states, 2 runs (96 to 113 atoms): 116 to 241 s each on 16 vCPUs (AMD EPYC).", "optB88-vdW single point on a slab in our DFT code, with a search for lower electronic states, 2 runs (96 to 113 atoms): 31 to 217 s each on 16 vCPUs (AMD EPYC).", "RPBE single point on a slab in our DFT code, with a search for lower electronic states, 2 runs (96 to 113 atoms): 21 to 154 s each on 16 vCPUs (AMD EPYC).", "searches for saddles and their ends with a learned potential, and not DFT (113 atoms): 23 s on one shared H100.", "rev-vdW-DF2 force constants of an adsorbate by finite differences in our DFT code, 3 runs (113 atoms): 456 to 890 s each on 16 vCPUs (AMD EPYC)."]}